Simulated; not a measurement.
{"formula": "CsBe2PuF8", "space_group": "R32", "property": "relaxed structure and formation energy", "method": {"name": "r²SCAN", "program": "dft", "known_error": "On compounds of Pa to Cm in our tests, with or without rVV10, it missed over 50 measured formation enthalpies by 0.07 to 0.08 eV per atom and 147 volumes by 2.2% on average."}, "notes": ["A learned potential took the relaxation's first steps, and DFT finished it. No distortion of lower symmetry was looked for, except any that an order of spins or orbitals brings, so the crystal may be unstable against one.", "The values with spin–orbit coupling rest on a further run, with no atom moved and the spins started along c. All the others leave it out. With Pa to Cm we haven't tested the coupling's effect on the formation energy against measurement, and it can differ much between functionals and between programs.", "The hull is built from a list of measured and predicted phases of these elements, in the same method. Most of those were relaxed by a learned potential and then loosely by DFT, which in a few left the potential's cell as it was.", "In our tests the cohesive energies of Th to Cm missed by up to 1 eV per atom.", "The density takes Pu's mass number as 244.", "A label such as F1 counts that element's sites, in the structure's order.", "The formation energy is relative to bcc Cs, hcp Be, distorted δ-Pu (not its usual form, antiferromagnetic in r²SCAN, unlike the real metal) and F₂ molecules.", "Our list of phases has no other structure of this formula, so none was compared.", "A partly filled 5f shell has several states in r²SCAN, and a calculation can end in one that is up to 0.1 eV per atom above the lowest, with another gap and another ranking of the magnetic orders.", "The moments on plutonium are the spins alone, without the orbital moment, which opposes the spin and is usually as large or larger. The real moments on plutonium, and their order, may be quite different, or they may vanish. With five 5f electrons plutonium's real moment is about 1 μB at most, and with six it is zero, so a larger spin here doesn't mean a larger real moment.", "Plutonium has no stable isotope, so this crystal is radioactive.", "With spin–orbit coupling a gap in r²SCAN is usually too narrow, so it needn't be nearer the real one than the gap without.", "r²SCAN can choose the wrong magnetic order, or give one to a crystal that really has none."], "caution": "Some of these results are doubtful; see the notes after them.", "structure": {"cell": {"a": 5.064, "c": 26.97}, "sites": [["Cs", "3a", 0, 0, 0], ["Be", "6c", 0, 0, 0.2438], ["Pu", "3b", 0, 0, 0.5], ["F", "6c", 0, 0, 0.2986], ["F", "18f", 0.0119, 0.2923, 0.2209]], "relaxed_in": "r²SCAN", "before_relaxation": {"source": "a calculated one from the Alexandria database", "space_group": "R32", "cell": {"a": 5.246, "c": 26.576}, "sites": [["Cs", "3a", 0, 0, 0], ["Be", "6c", 0, 0, 0.2447], ["Pu", "3b", 0, 0, 0.5], ["F", "6c", 0, 0, 0.3007], ["F", "18f", 0.0339, 0.2952, 0.2213]]}}, "values": {"formation_energy_eV_per_atom": -3.619, "energy_above_hull_meV_per_atom": 75, "cohesive_energy_eV_per_atom": 5.16, "band_gap_eV": 0.98, "gap_is_direct": true, "least_direct_gap_eV": 0.98, "density_g_per_cm3": 4.55, "volume_Å3_per_atom": 16.64, "magnetic_order": "ferromagnetic", "kind_of_order_is_decided_in_this_method": false, "net_moment_μB_per_formula_unit": 5.0, "formation_energy_with_spin_orbit_eV_per_atom": -3.602, "band_gap_with_spin_orbit_eV": 0.51, "dimensions_of_bonding": 3, "is_polar": false, "nearest_neighbours_Å": {"Be–F": 1.48, "Pu–F": 2.3, "Cs–F": 3.07}, "neighbours": {"Cs": "12 F (6 at 3.07 and 6 at 3.56 Å)", "Be": "4 F (1 at 1.48 and 3 at 1.58 Å) [BeF₄ tetrahedron, angles 106 to 113°]", "Pu": "6 F at 2.30 Å [distorted PuF₆ trigonal prism]", "F1": "1 Be at 1.48 Å and 3 Cs at 3.07 Å", "F2": "1 Be at 1.58 Å, 1 Pu at 2.30 Å and 1 Cs at 3.56 Å"}, "shortest_distances_of_other_pairs_Å": {"Be–Pu": 3.59, "Cs–Be": 3.79}, "lowest_mixture_of_other_formulas": [{"formula": "CsBe2F5", "space_group": "P4_132", "share_of_atoms": 0.667, "formation_energy_eV_per_atom": -3.444, "structure_is_from": "the Materials Project"}, {"formula": "PuF3", "space_group": "P6_3cm", "share_of_atoms": 0.333, "formation_energy_eV_per_atom": -4.194, "structure_is_by_analogy": true}], "energy_above_that_mixture_meV_per_atom": 75}, "notes_on_the_results": {"notes": ["Through its 4 F, Be shares corners with 3 Pu. Through its 6 F, Pu shares corners with 6 Be. That count leaves out Cs.", "The magnetic order is undecided, since the lowest states are too close to rank with confidence.", "The band gap is direct, at the zone-boundary point k = (0, 0.5, 1). Both edges of the gap belong to the majority spin. r²SCAN puts the filled 5f levels of plutonium too high and the empty ones too low, so the real gap may be much wider than r²SCAN's, as it was by 1.5 to 2 eV in our tests of three dioxides. Here k is in the reciprocal axes of the conventional cell."]}, "run_times": {"relaxation_and_ground_state": ["The learned potential PET-OMat, first guess at the structure, which DFT may not use (12 atoms): 9 s on 4 vCPUs (Intel Xeon).", "r²SCAN single point, 5 runs (12 atoms, spin-polarised): from 38 s (49 k-points) to 2.4 min (256 k-points) on 4 vCPUs (Intel Xeon), summing to 6.8 min.", "r²SCAN single point, 4 runs (24 atoms, spin-polarised): from 22 s (64 k-points, light settings) to 47 s (121 k-points) on 16 vCPUs (Intel Xeon), summing to 2.1 min.", "r²SCAN relaxation (12 atoms, 49 k-points, spin-polarised, 8 steps): 2.3 min on 4 vCPUs (Intel Xeon).", "r²SCAN relaxation (12 atoms, 108 k-points, spin-polarised, 2 steps): 23 s on 16 vCPUs (Intel Xeon).", "r²SCAN single point with band energies, 2 runs (12 atoms, 242 k-points, spin-polarised): 36 s (bands at 56 k-points) and 87 s (bands at 83 k-points) on 16 vCPUs (Intel Xeon).", "r²SCAN single point with band energies (12 atoms, 64 k-points, bands at 14 k-points, spin-polarised): 93 s on 4 vCPUs (Intel Xeon).", "r²SCAN+SOC single point with band energies, 2 runs (12 atoms, 64 k-points): 70 s (bands at 14 k-points) and 3.0 min (with a search for the band edges over many further k-points) on 16 vCPUs (Intel Xeon).", "Together these used 3.0 vCPU-hours."]}}